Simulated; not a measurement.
{"formula": "CeSbOS2", "space_group": "P2_1/m", "property": "relaxed structure and formation energy", "method": {"name": "r²SCAN+rVV10", "program": "dft", "known_error": "On layered crystals in our tests, it missed measured formation enthalpies by 0.08 eV per atom and volumes by 1.9% on average. Its competing phases and elements may have used any of our builds. Put on one zero, their energies agreed within 0.13 meV per atom in nine of ten, but about one magnetic run in fifty ended in another state."}, "notes": ["A learned potential took the relaxation's first steps, and DFT finished it. No distortion of lower symmetry was looked for, except any that an order of spins or orbitals brings, so the crystal may be unstable against one.", "The values with spin–orbit coupling rest on a further run, with no atom moved and the spins started along c. All the others leave it out.", "The hull is built from a list of measured and predicted phases of these elements, in the same method. Most of those were relaxed by a learned potential and then loosely by DFT, which in a few left the potential's cell as it was.", "The states at the Fermi level are averaged over about 0.1 eV.", "A label such as S1 counts that element's sites, in the structure's order.", "Our list of phases has no other structure of this formula, so none was compared.", "r²SCAN leaves the 4f electron of trivalent Ce at the Fermi level, which can make an insulator a metal. A partly filled 4f shell has several states in r²SCAN, and a calculation can end in one that is up to 0.1 eV per atom above the lowest.", "r²SCAN+rVV10 can give a metal moments that are too large, or that the real one lacks, and can choose the wrong order.", "The moment on Ce is the spin alone, without the orbital moment, which opposes the spin and is usually larger."], "caution": "Some of these results are doubtful; see the notes after them.", "structure": {"cell": {"a": 3.996, "b": 4.022, "c": 12.849, "beta": 96.7}, "sites": [["Ce", "2e", 0.2114, 0.25, 0.4029], ["Sb", "2e", 0.3085, 0.25, 0.8827], ["O", "2e", 0.7489, 0.25, 0.5005], ["S", "2e", 0.0917, 0.25, 0.1306], ["S", "2e", 0.3254, 0.25, 0.6948]], "relaxed_in": "r²SCAN+rVV10", "before_relaxation": {"source": "a calculated one, made by putting other elements into a structure from the Materials Project or the Crystallography Open Database and relaxing it with the learned potential PET-OMat", "space_group": "P4/nmm", "origin_choice": 2, "cell": {"a": 3.959, "c": 13.521}, "sites": [["Ce", "2c", 0.25, 0.25, 0.0938], ["Sb", "2c", 0.25, 0.25, 0.6273], ["O", "2a", 0.75, 0.25, 0], ["S", "2c", 0.25, 0.25, 0.38], ["S", "2c", 0.25, 0.25, 0.8107]]}}, "values": {"formation_energy_eV_per_atom": -1.917, "energy_above_hull_meV_per_atom": 0, "cohesive_energy_eV_per_atom": 5.15, "band_gap_eV": 0.0, "states_at_fermi_level_per_eV_per_atom": 0.66, "unenhanced_sommerfeld_coefficient_mJ_per_K2_per_mol_of_atoms": 1.57, "density_g_per_cm3": 5.54, "volume_Å3_per_atom": 20.51, "magnetic_order": "ferromagnetic", "kind_of_order_is_decided_in_this_method": false, "net_moment_μB_per_formula_unit": 0.81, "formation_energy_with_spin_orbit_eV_per_atom": -1.915, "band_gap_with_spin_orbit_eV": 0.0, "states_at_fermi_level_with_spin_orbit_per_eV_per_atom": 0.62, "dimensions_of_bonding": 2, "is_polar": false, "nearest_neighbours_Å": {"Ce–O": 2.35, "Sb–S": 2.42}, "neighbours": {"Ce": "4 O (1 at 2.35 and 3 at 2.36 Å) and 5 S (4 at 3.10 and 1 at 3.48 Å) [1 more S at 3.72 Å]", "Sb": "5 S (1 at 2.42, 2 at 2.56 and 2 at 3.15 Å) [SbS₃ trigonal pyramid; 1 more S at 3.40 Å]", "O": "4 Ce (1 at 2.35 and 3 at 2.36 Å)", "S1": "5 Sb (2 at 2.56, 2 at 3.15 and 1 at 3.40 Å, the nearest two 103° apart) and 1 Ce at 3.48 Å", "S2": "1 Sb at 2.42 Å and 4 Ce at 3.10 Å"}, "shortest_distances_of_other_pairs_Å": {"Ce–Ce": 3.76, "Sb–Sb": 3.79}, "lowest_mixture_of_other_formulas": [{"formula": "Ce4O4S3", "space_group": "Pbam", "share_of_atoms": 0.55, "formation_energy_eV_per_atom": -3.218, "structure_is_from": "the Materials Project"}, {"formula": "Sb2S3", "space_group": "Pnma", "share_of_atoms": 0.417, "formation_energy_eV_per_atom": -0.319, "structure_is_from": "the Materials Project"}, {"formula": "Sb", "share_of_atoms": 0.033}], "energy_above_that_mixture_meV_per_atom": -15}, "notes_on_the_results": {"notes": ["The crystal's relaxation began in space group P4/nmm with 10 atoms in the primitive cell, and didn't keep that symmetry.", "Through its 4 O and 5 S, Ce shares faces with 4 Ce, edges with 4 Ce and 4 Sb, and corners with 4 Ce. Through its 5 S, Sb shares edges with 4 Ce and 4 Sb, and corners with 4 Sb (Sb–S–Sb 166°).", "The strongest bonds, judged by their lengths, form layers, and the shortest contact between those is Sb–S at 3.40 Å.", "The formation energy is relative to fcc Ce, rhombohedral Sb, O₂ molecules and orthorhombic S₈.", "The magnetic order is undecided, since the lowest states are too close to rank with confidence."]}, "run_times": {"relaxation_and_ground_state": ["r²SCAN+rVV10 single point, 10 runs (10 atoms, spin-polarised): from 47 s (64 k-points, light settings) to 3.4 min (243 k-points, light settings) on 4 vCPUs (Intel Xeon), summing to 16 min.", "r²SCAN+rVV10 single point, 4 runs (spin-polarised, light settings): from 18 s (20 atoms, 98 k-points) to 7.1 min (40 atoms, 64 k-points) on 16 vCPUs, summing to 9.9 min.", "r²SCAN+rVV10 relaxation, 4 runs (10 atoms, spin-polarised): from 83 s (196 k-points, 10 steps) to 5.9 min (420 k-points, 12 steps) on 16 vCPUs, summing to 12 min.", "r²SCAN+rVV10 single point, 2 runs (10 atoms, light settings): 10 s (243 k-points) and 31 s (64 k-points, spin-polarised) on 4 vCPUs (Intel Xeon).", "r²SCAN+rVV10 single point, 5 runs (spin-polarised): from 22 s to 47 s (both of those: 20 atoms, 128 k-points, light settings) on 16 vCPUs (Intel Xeon), summing to 3.3 min.", "r²SCAN+rVV10 relaxation, 7 runs (20 atoms, spin-polarised): from 49 s (100 k-points, 6 steps) to 3.5 min (100 k-points, 8 steps) on 16 vCPUs, summing to 15 min.", "r²SCAN+rVV10 single point with band energies (10 atoms, 420 k-points, bands at 314 k-points, spin-polarised): 44 s on 16 vCPUs (Intel Xeon).", "r²SCAN+rVV10 single point with density of states (10 atoms, 96 k-points, 768-point k-mesh for the density of states, spin-polarised): 24 s on 16 vCPUs (Intel Xeon).", "r²SCAN+rVV10+SOC single point with density of states (10 atoms, 96 k-points, 768-point k-mesh for the density of states): 74 s on 16 vCPUs (Intel Xeon).", "Together these used 13 vCPU-hours."]}}